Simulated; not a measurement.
{"formula": "Li2ZnSiO4", "space_group": "Pmn2_1", "property": "surface energy and band edges", "of": {"face": "(0 1 0)", "termination": "Li2O2, with ZnSiO at 0.84 Å beneath it as cut"}, "method": {"name": "r²SCAN on a slab, with HSE06 for the band edges that are marked so", "program": "dft", "known_error": "In our tests on ten faces, ionisation energies were on average 0.4 eV off in HSE06 and 0.8 in r²SCAN, and up to 1.1 and 1.7 too low (MgO), and seven faces' affinities 0.3 and 0.4 eV off on average, and up to 0.9 and 1.2; the surface energy is untested."}, "notes": ["The band edges are the crystal's own, and leave out the face's states in the gap.", "The cut breaks 13.3 Li–O (1.95 Å) bonds per nm², for the two new faces together.", "The slab is bare and stoichiometric. A learned potential (PET-OMat) chose its cut and starting positions, from which r²SCAN relaxed it, with its middle held. A reconstruction may have been missed.", "The remaining notes are on the crystal's structure and ground state.", "The gap in r²SCAN is typically 20 to 30% too narrow, by our tests."], "values": {"surface_energy_J_per_m2": 0.59, "ionisation_energy_eV": 6.36, "electron_affinity_eV": 1.73, "ionisation_energy_hse06_eV": 7.24, "electron_affinity_hse06_eV": 1.36, "gap_at_face_eV": 4.43, "filled_surface_states_above_valence_top_eV": 0.21, "tensile_surface_stress_averaged_over_directions_N_per_m": -0.1, "outer_atoms_move_out_from_slab_middle_A": {"O": -0.04, "Li": -0.16}}, "structure": {"cell": {"a": 6.073, "b": 5.366, "c": 4.938}, "sites": [["Li", "4b", 0.2485, 0.1672, 0], ["Zn", "2a", 0, 0.3391, 0.4978], ["Si", "2a", 0, 0.6723, 0.9934], ["O", "2a", 0, 0.3826, 0.0996], ["O", "2a", 0, 0.6738, 0.6625], ["O", "4b", 0.22, 0.8187, 0.1031]], "relaxed_in": "r²SCAN", "starting_structure": "a calculated one from the Materials Cloud three-dimensional crystals database, as copied in the data set Massive Atomic Diversity", "slab": {"atoms": 48, "thickness_A": 16.1, "surface_cell": {"a": 4.94, "b": 6.07, "gamma": 90.0}}}, "ground_state": {"method": "r²SCAN", "program": "dft", "energy_above_hull_meV_per_atom": 0, "magnetic_order": "none"}, "run_times": {"this_property": ["The learned potential PET-OMat, first guess at the structure, which DFT may not use (16 atoms): 10 s on 4 vCPUs (AMD EPYC).", "The learned potential PET-OMat, screening and relaxations of candidate slabs, 3 runs (at most 128 atoms): from 1.8 min (1 face) to 9.2 min (13 faces) on 16 vCPUs (AMD EPYC), summing to 13 min.", "r²SCAN relaxation in a fixed cell, 6 runs (cell with vacuum): from 12 s (32 atoms, 12 k-points, 5 steps) to 64 s (128 atoms, 8 k-points, 6 steps) on 16 vCPUs (AMD EPYC), summing to 3.0 min.", "r²SCAN single point, 6 runs: from 23 s (16 atoms, 90 k-points) to 78 s (32 atoms, 20 k-points, cell with vacuum) on 4 vCPUs (Intel Xeon), summing to 4.7 min.", "r²SCAN single point, 6 runs (cell with vacuum): from 11 s (80 atoms, 3 k-points) to 57 s (128 atoms, 10 k-points) on 16 vCPUs, summing to 2.6 min.", "r²SCAN single point with band energies, 3 runs (cell with vacuum): from 32 s (48 atoms, 20 k-points, bands at 22 k-points) to 76 s (80 atoms, 15 k-points, bands at 22 k-points) on 16 vCPUs, summing to 3.0 min.", "r²SCAN single point with band energies, 2 runs (16 atoms, bands at 1 k-point): 19 s (36 k-points) and 20 s (54 k-points) on 4 vCPUs (Intel Xeon).", "HSE06 single point with band energies (16 atoms, 36 k-points, bands at 3 k-points): 14 s on 16 vCPUs (AMD EPYC).", "HSE06 single point, 3 runs (cell with vacuum): from 22 s (32 atoms, 6 k-points) to 70 s (80 atoms, 3 k-points) on 16 vCPUs (AMD EPYC), summing to 2.2 min.", "Together these used 6.8 vCPU-hours.", "These runs were for 3 cuts of its faces together."]}}